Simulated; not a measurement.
{"property": "adsorption energy", "adsorbate": "H2O", "adsorbate_name": "water", "adsorbate_formula": "H2O", "surface": "bare monoclinic HfO₂(-111)", "series": ["Adsorption of the hydrides of C, N, O and F on bare monoclinic HfO₂(-111), changing the element", "Adsorption of the hydrides of group 16 on bare monoclinic HfO₂(-111), changing the element", "Adsorption of water and the alcohols, ROH, on bare monoclinic HfO₂(-111), changing the group R", "Adsorption of OHx on bare monoclinic HfO₂(-111), changing the number of H", "Adsorption of oxidants on bare monoclinic HfO₂(-111), changing the oxidant", "Adsorption of H2O on bare oxides, changing the oxide", "Adsorption of H2O on bare HfO₂, changing its form and face", "Adsorption of H2O on monoclinic HfO₂(-111), changing how the surface is ended"], "definition": "The energy of the slab with one adsorbate, less those of the relaxed clean slab and the free adsorbate, so that a negative one means binding. It has no zero-point, thermal or spin–orbit term.", "method": "Plane-wave PAW DFT, with a dipole correction and Gaussian smearing of 0.01 eV, extrapolated to none. r²SCAN+rVV10 relaxed the slabs at a cutoff of 570 eV with the Γ point. rev-vdW-DF2, RPBE-D3, HSE06-D3 and ωB97M-V are self-consistent single points on those structures, at 510 eV (570 for ωB97M-V). D3 is the dftd3 library's, with zero damping for RPBE and Becke–Johnson damping for HSE06. The free adsorbate is in a box, at Γ. The DFT code's cutoffs are the middle of a smooth edge, and its single points have its search for lower electronic states. The slab's runs have no spin, and that with the adsorbate was tested for a magnetic state.", "slab": "The slab was cut from the bulk crystal, with 3 trilayers, of which the lowest is held. Its back is bare and relaxed. Its cell has 72 O and 36 Hf, and one adsorbate on one side, which is 0.76 per nm².", "search": "The learned potential PET-MAD with D3 proposed poses from 80 starts and 24 further moves, and a second search proposed other sites for a product. DFT took a few steps in 13 trials, and went on to relax 5. The search was for the whole molecule, and didn't look for its reactions, whose products may lie much lower. Starts were put in contact, so a barrier may lie between the gas and a structure here.", "known_errors": "Against 25 measured energies of small molecules on bare MgO, TiO₂ and ZnO, r²SCAN+rVV10 passed our check. It missed them by 0.12 eV on average (20% of their mean), always binding too strongly, and changes between like cases by 0.08 eV (23%). The other methods' errors in the energies were 9% in rev-vdW-DF2, 17% in RPBE-D3, 24% in HSE06-D3 and 19% in ωB97M-V. In 76 adsorptions of molecules on silicon and, less often, its oxide and nitride, mostly weak ones, the mean differences from our values corrected to CCSD(T) were 8% (0.05 eV) for r²SCAN+rVV10, 10% for rev-vdW-DF2, 12% for ωB97M-V, 15% for RPBE-D3 and 17% for HSE06-D3. In 70 random cases, two searches that were at least as thorough as this one differed by over 0.05 eV in five (by up to 1.2 eV, or about 50%), and in a sixth only one of them found a minimum with the molecule whole. So a lower structure is missed in a few per cent or more. In 25 cases, 1.3 to 2 times the area moved the energy by 0.02 eV on average (1%), and 0.19 at most. In 27 cases on nine crystalline faces, a slab half as thick again moved it by 0.01 eV on average (1%) and 0.08 at most, but on rutile TiO₂(110) the thickness moved it by up to 0.3 eV (12%).", "adsorption_energy_eV": {"r²SCAN+rVV10": -1.45, "rev-vdW-DF2": -1.27, "RPBE-D3": -1.08, "HSE06-D3": -1.35, "ωB97M-V": -1.4}, "agreement": "The 5 functionals agree on the sign. They span 0.37 eV, or 26% of r²SCAN+rVV10's value.", "lower_product_from_another_start": {"about": "So in r²SCAN+rVV10 the whole adsorbate is at best metastable. The barrier to this wasn't calculated and may be high, and other products may lie lower.", "binding": "It is split into OH (bonded to the surface's Hf) and H (bonded to the surface's O). Within the adsorbate 1 O–H bond opened.", "energy_from_the_same_zero_eV": {"r²SCAN+rVV10": -1.67, "rev-vdW-DF2": -1.45, "RPBE-D3": -1.28, "HSE06-D3": -1.59, "ωB97M-V": -1.68}}, "log10_of_the_desorption_rate_per_s": {"about": "Only an estimate, which takes the binding energy for the barrier. Its prefactor of 1e15 per second is assumed, and could be off by two or three powers of ten. Each 0.1 eV of error in the energy is about another, and r²SCAN+rVV10 mostly binds too strongly, so the true rate is probably higher, and may lie outside the range. A reaction may come first.", "150 °C": {"r²SCAN+rVV10": -2, "range_over_the_functionals": [-2, 2]}, "300 °C": {"r²SCAN+rVV10": 2, "range_over_the_functionals": [2, 6]}}, "in_r²SCAN+rVV10": {"geometry": {"about": "A bond here is a distance within 0.4 Å of the sum of two covalent radii, or 0.3 Å with H.", "binding": "Its O is bonded to 1 Hf of the surface. It donates 1 hydrogen bond.", "bonds_to_the_surface": {"adsorbate O (which had bonds to 2 H) to surface Hf (which had bonds to 6 O)": {"ang": [2.22], "bond_index_ICOBI": [0.43]}}, "hydrogen_bonds_ang": [{"adsorbate O–H···O": 1.45}], "height_of_its_lowest_O_over_the_outermost_O_ang": 0.68, "its_most_changed_bonds_free_and_adsorbed_ang": {"O–H": [[0.96, 1.064], [0.96, 0.963]]}, "angles_free_and_adsorbed_deg": {"at its bonded O": [[104.4], [108.7]]}, "largest_move_in_the_slab_but_for_H_ang": {"O": 0.36}, "shortest_distance_to_its_periodic_images_ang": 10.59}, "parts_of_the_energy_eV": {"straining_the_slab": 0.44, "straining_the_adsorbate": 0.25, "joining_the_two_in_those_shapes": -2.14}, "rVV10's_term_within_the_whole_eV": -0.16, "bader_charges_e": {"net_on_the_adsorbate's_atoms": -0.01, "at_its_closest_bonds_before_and_after": {"adsorbate O (which had bonds to 2 H)": [-1.14, -1.25], "surface Hf (which had bonds to 6 O)": [2.69, 2.72]}}, "dipole_of_the_free_adsorbate_debye": 1.84, "shift_of_the_vacuum_level_on_adsorption_eV": -0.2, "vibrations": {"about": "Harmonic and unscaled. The slab is fixed. Modes against the surface are rough, and those under 100 cm⁻¹ aren't listed.", "free_per_cm": [3914, 3808, 1639], "adsorbed_per_cm": [3812, 1998, 1611, 1118, 740, 556, 367, 266, 188], "change_of_zero_point_energy_on_adsorption_eV": 0.08}, "structure": {"about": "In Å, from the slab's nearest atom, with z along the outward normal.", "cell_ang": [[11.87, 0.0, 0.0], [-4.945, 11.033, 0.0], [0.0, 0.0, 26.0]], "adsorbate": ["O 1.24 2.06 0.67", "H 0.72 1.15 0.51", "H 2.05 1.87 1.16"], "nearest_atoms_of_the_slab": ["O 0.00 0.00 0.00", "Hf 1.59 2.90 -1.35", "O 3.59 2.50 -0.61", "O -0.42 2.35 -1.30", "Hf -1.62 0.72 -0.97", "O 2.03 0.92 -1.96", "Hf 1.04 -0.99 -1.47", "O 0.47 4.68 -1.05", "O 2.87 -1.06 -0.45", "Hf 4.09 0.47 -1.19", "O -0.70 -0.19 -2.48", "O -2.73 2.60 -0.45"]}}, "orbital_levels_from_the_vacuum_eV": {"about": "A thin slab's edges differ from a thick crystal's, and may be those of either face. An empty level within 1.2 eV of the vacuum is left out.", "r²SCAN+rVV10": {"clean_slab_over_the_whole_zone": {"highest_filled": -6.84, "lowest_empty": -2.36}, "free_adsorbate": {"highest_filled": -7.59}, "clean_slab_on_the_mesh": {"highest_filled": -6.86, "lowest_empty": -2.3}, "with_the_adsorbate_on_the_mesh": {"highest_filled": -6.66, "lowest_empty": -2.11, "shares_of_those_on_the_adsorbate": [0.0, 0.0]}}, "HSE06": {"clean_slab_over_the_whole_zone": {"highest_filled": -7.52, "lowest_empty": -1.91}, "free_adsorbate": {"highest_filled": -8.68}, "with_the_adsorbate_on_the_mesh": {"highest_filled": -7.34, "lowest_empty": -1.67, "shares_of_those_on_the_adsorbate": [0.0, 0.02]}}}, "runs_below": "They are those on the slab with its adsorbate, and any that ran out of memory. The references' had like inputs, and are left out with their warnings. The first steps were stopped after six on purpose, which the DFT code can call a failure.", "run_times": ["search for poses with the learned potential PET-MAD-S 1.6.0 and D3 (111 atoms): 995 s on 16 vCPUs (AMD EPYC).", "r²SCAN+rVV10 first steps from several poses in the DFT code, 4 runs (111 atoms): 270 to 452 s each on 8 vCPUs (AMD EPYC).", "r²SCAN+rVV10 relaxation, 3 runs (111 atoms): 84 to 157 s each on 8 vCPUs (AMD EPYC).", "relaxations with a learned potential, and not DFT (111 atoms): 14 s on one shared H100.", "r²SCAN+rVV10 forces at displaced structures, for vibrations, in the DFT code (111 atoms): 643 s on 8 vCPUs (AMD EPYC).", "r²SCAN+rVV10 single point, 2 runs (111 atoms): 272 to 409 s each on 8 vCPUs (AMD EPYC).", "rev-vdW-DF2 and RPBE single points, 2 runs (111 atoms): 46 to 75 s each on 8 vCPUs (AMD EPYC).", "HSE06 single point, 2 runs (111 atoms): 19 to 22 s each on one H200.", "ωB97M-V single point, 2 runs (111 atoms): 31 to 36 s each on one H200."]}